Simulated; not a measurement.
{"formula": "Y2Rh5Al2Sn", "space_group": "P4/mbm", "property": "Mössbauer parameters", "of": {"nucleus": "119Sn"}, "method": {"name": "r²SCAN", "program": "dft", "known_error": "In our tests its isomer shifts missed 27 measured ones by 0.12 mm/s on average, and its splittings were typically a quarter off, and too large for tin(II)."}, "notes": ["The parameters are for atoms at rest. Velocities are for the γ ray of 23.87 keV. The splitting has the sign of eQVzz, for the excited level's tabulated quadrupole moment Q of −132 mb (Stone, IAEA, INDC(NDS)-0833, 2021).", "The isomer shift is against CaSnO₃ or SnO₂, from the density at the nucleus by a straight line that is fitted to the measured shifts of 27 sites. How well it ranks similar crystals hasn't been tested.", "Spin–orbit coupling is left out, which can move the gradients at and beside Sn. In our tests it moved some heavy elements' by next to nothing, and Bi's in Bi₂Se₃ by over half."], "structure": {"cell": {"a": 9.859, "c": 3.497}, "sites": [["Y", "4g", 0.1758, 0.6758, 0], ["Rh", "2c", 0, 0.5, 0.5], ["Rh", "8j", 0.0684, 0.2094, 0.5], ["Al", "4g", 0.3785, 0.8785, 0], ["Sn", "2a", 0, 0, 0]], "relaxed_in": "r²SCAN", "starting_structure": "a calculated one from the Alexandria database"}, "values": {"sites": {"Sn": {"isomer_shift_mm_per_s": 1.45, "quadrupole_splitting_mm_per_s": -0.61, "Vzz_1e21_V_per_m2": 7.35, "asymmetry": 0, "Vzz_axis": "along c"}}}, "ground_state": {"method": "r²SCAN", "program": "dft", "energy_above_hull_meV_per_atom": 65, "magnetic_order": "none"}, "notes_on_the_results": {"notes": ["By Löwdin's projections, Sn's valence shell holds 1.31 s and 2.75 p electrons, of which the p orbital along the axis of Vzz holds 0.83 electrons, and the two across it 0.96 each on average. These counts move charge from anions to cations, so they compare only between sites with like neighbours, and to about 0.03 electron. In our tests an imbalance of under 0.2 electron followed the gradient poorly. In a few test crystals an s electron was worth about +3.6 mm/s of shift, and a p electron −0.4."]}, "run_times": {"this_property": ["r²SCAN single point with electric field gradients, 2 runs (20 atoms): 17 s (252 k-points) and 30 s (550 k-points) on 16 vCPUs (Intel Xeon).", "r²SCAN single point (20 atoms, 252 k-points): 25 s on 16 vCPUs (Intel Xeon).", "Together these used 19 vCPU-minutes."]}}